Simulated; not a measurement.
{"formula": "Nb6Cr5Mn", "space_group": "Immm", "property": "magnetic ordering temperature, exchange couplings and magnons", "method": {"name": "r²SCAN linear response, with a classical Monte Carlo", "program": "The DFT code and UppASD 6.0.2"}, "notes": ["The spins are turned slightly, with all the electrons free to relax, and the energy is mapped on E = −Σ J e·e over pairs of unit vectors, so a positive J favours parallel spins.", "The Curie–Weiss temperature is much rougher than an ordering temperature, and can have the wrong sign where couplings compete.", "A coupling's neighbours are the number of such pairs that an atom of its first site has, on average.", "An element's sites are numbered as they come in the structure.", "The remaining notes are on the crystal's structure and ground state.", "r²SCAN puts the magnetic metals Cr, Fe and Co too low in energy beside many of their compounds, so one that has been made can seem unstable, most of all where that element is among its competing phases.", "r²SCAN can give a metal moments that are too large, or that the real one lacks, and can choose the wrong order."], "caution": "Some of these results are doubtful; see the notes after them.", "structure": {"cell": {"a": 4.378, "b": 6.194, "c": 13.115}, "sites": [["Nb", "4g", 0, 0.2517, 0], ["Nb", "8l", 0, 0.2491, 0.3342], ["Cr", "2b", 0, 0.5, 0.5], ["Cr", "4i", 0, 0, 0.1664], ["Cr", "4j", 0.5, 0, 0.3329], ["Mn", "2c", 0.5, 0.5, 0]], "relaxed_in": "r²SCAN", "starting_structure": "a guess, made by putting other elements into a known structure and scaling its cell"}, "values": {"curie_temperature_K": 418, "mean_field_temperature_K": 541, "curie_weiss_temperature_K": 513, "model_keeps_the_order": true, "magnon_bandwidth_meV": 594, "mean_spins_with_what_they_induce_μB": {"Cr1": 0.64, "Cr2": 0.71, "Cr3": 0.67, "Mn": 0.65}, "chief_couplings": [{"pair": "Cr1–Cr2", "distance_Å": 3.09, "neighbours": 4, "J_meV": 15.7}, {"pair": "Cr2–Cr3", "distance_Å": 3.09, "neighbours": 4, "J_meV": 14.8}, {"pair": "Cr2–Cr3", "distance_Å": 5.36, "neighbours": 6, "J_meV": 3.2}, {"pair": "Cr1–Mn", "distance_Å": 3.1, "neighbours": 2, "J_meV": 6.4}, {"pair": "Cr3–Mn", "distance_Å": 3.1, "neighbours": 2, "J_meV": 5.5}, {"pair": "Cr3–Cr3", "distance_Å": 4.38, "neighbours": 7, "J_meV": {"from": 2.9, "to": 4.0}}, {"pair": "Cr1–Cr3", "distance_Å": 4.38, "neighbours": 10, "J_meV": 3.6}, {"pair": "Cr1–Cr1", "distance_Å": 4.38, "neighbours": 2, "J_meV": 4.4}]}, "ground_state": {"method": "r²SCAN", "program": "dft", "energy_above_hull_meV_per_atom": 147, "magnetic_order": "ferromagnetic"}, "notes_on_the_results": {"notes": ["In this calculation it is a metal. The moments on Nb1 (0.39 μB) and Nb2 (0.40 μB) count as induced, and not as spins. Induced moments are by Hirshfeld's partitioning. The spins of Mn are given the atoms' own moments, by Hirshfeld's partitioning, since the DFT code's figure for the moment that turns with each is much smaller, or of the other sign. The magnons depend on that choice, and are rough.", "All of one atom's couplings add up to: Cr1 +140, Cr2 +150, Cr3 +145, Mn +57.4 meV. The model fades them out between 12 and 24 Å, and each sum is of the faded ones, though the chief couplings are given whole. Couplings that aren't listed change these sums markedly.", "In the model this order is stable against every small turn, so no spiral, canting or other order lies lower.", "Moments this small change their size as they turn, which the model leaves out, so the temperatures may be wrong by a factor of two or more.", "The magnons are from linear spin-wave theory without anisotropy, and the stiffness D of ħω = Dq² is 429 meV Å², the geometric mean of three principal values that run from 330 to 500. That is an exchange stiffness A of 3.5 pJ/m. The stiffness is for the crystal's own net moment, which is 0.90 times the sum of the model's spins. But the long waves depend too much on distant couplings for that to be given as a value. The higher magnons would be broadened by the electrons' spin flips. The model holds these small moments at a fixed size, so its magnons may be far off.", "The response is on a k-mesh of 576 points, with a smearing of 0.1 eV.", "A metal's distant couplings converge slowly. In our test on 142 metals of up to 16 atoms, by the force theorem, a k-mesh 1.5 times as fine, with the couplings faded out by 36 Å, changed the mean-field temperature by a median 1%. It changed those stiffnesses and magnon speeds that we would give as values by a median 3%, and one in ten by over 14%, and it reversed the order's stability against small turns in 9 of the metals."]}, "run_times": {"this_property": ["r²SCAN single point (12 atoms, 72 k-points, spin-polarised, light settings): 21 s on 4 vCPUs (Intel Xeon).", "r²SCAN single point with exchange couplings (12 atoms, 576 k-points, spin-polarised): 7.0 min on 16 vCPUs (Intel Xeon).", "UppASD, classical Heisenberg Monte Carlo temperature scan with the model's ground state and spin waves (6 spins and 5,802 couplings per cell, supercells of some thousands of spins): 6.9 min on 4 vCPUs (AMD EPYC).", "Together these used 2.3 vCPU-hours."]}}